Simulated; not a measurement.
{"formula": "TlBa2SbO6", "space_group": "Fm-3m", "property": "spin–orbit splittings at the band edges", "method": {"name": "r²SCAN with spin–orbit coupling", "program": "dft", "known_error": "In our tests on 11 semiconductors with no atom heavier than tellurium, r²SCAN's split-off energies were typically 5% under the measured ones (in Carrier and Wei, arXiv:cond-mat/0403409), while its gaps are usually too narrow, and its spin splittings have had only one test against measurement (Sakano et al., arXiv:1205.3005)."}, "notes": ["The bands, and so the gap, were made self-consistent with spin–orbit coupling, with no atom moved.", "The crystal has an inversion, which with time reversal keeps every level twofold, so no band's spins are split."], "caution": "The crystal's structure or ground state is in some doubt; see the notes after the results.", "values": {"r²SCAN_gap_without_the_coupling_eV": 0.21, "r²SCAN_gap_with_the_coupling_eV": 0.23, "valence_top_at": "Γ", "conduction_bottom_at": "Γ", "valence_spin_splitting_meV": 0, "valence_spin_splitting_coefficient_α_eV_Å": 0, "conduction_spin_splitting_meV": 0, "conduction_spin_splitting_coefficient_α_eV_Å": 0}, "structure": {"cell": {"a": 8.42}, "sites": [["Tl", "4a", 0, 0, 0], ["Ba", "8c", 0.25, 0.25, 0.25], ["Sb", "4b", 0.5, 0.5, 0.5], ["O", "24e", 0.2642, 0, 0]], "relaxed_in": "r²SCAN", "starting_structure": "a calculated one from the Open Quantum Materials Database"}, "ground_state": {"method": "r²SCAN", "program": "dft", "energy_above_hull_meV_per_atom": 5, "magnetic_order": "none"}, "notes_on_the_results": {"notes": ["Without the coupling, the valence edge at Γ is a threefold level. With it, the second pair of levels there lies under 1 meV lower than the first, and the third 18 meV lower. The closest fit to one threefold level has a split-off energy of 18 meV. That doesn't count as a value, since without the coupling another level lies only 193 meV beyond it, and may be among those pairs.", "Without the coupling, the conduction edge isn't a threefold level that lies clear of the other bands, so it gets no split-off energy.", "The remaining notes are on the crystal's structure and ground state.", "The crystal lies 5 meV per atom above another structure of this formula, one built by analogy with a form of Ba₂LaSbO₆, in space group R-3.", "In r²SCAN, a gap as narrow as this crystal's is often half the real one, or less."]}, "run_times": {"this_property": ["r²SCAN+SOC single point with band energies (10 atoms, 5×5×5 k-mesh, with a search for the band edges over many further k-points): 7 s on 16 vCPUs (AMD EPYC)."]}}